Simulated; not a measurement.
{"formula": "CaMg(AsO4)F", "space_group": "C2/c", "property": "point defect", "of": {"defect": "As vacancy"}, "method": {"name": "HSE06 supercell at one k-point, with the atoms held where r²SCAN left them after a search in PBEsol, and corrected for its size", "program": "VASP 6.6.1, with our DFT code for the band gap and the permittivities, and pydefect 0.10.1 for the correction"}, "notes": ["Charges from +3 to −5 were calculated, in a supercell of 80 atoms whose images lie 10.0 Å apart. There, at one mean-value k-point, away from Γ, VASP relaxed 66 defect structures with PBEsol, and then, with r²SCAN, the best at each charge that the defect held. A relaxation stops, often at its first step in the second functional, once it is predicted to gain under 4 meV more in the first or 8 meV in the second, and that gain is counted. One that runs out of steps may have up to 50 meV left. The size correction (after Kumagai and Oba) uses a static permittivity of 7.9 to 15.1 by axis.", "Only the nearest neighbours are listed, so longer bonds may be left out.", "The remaining notes are on the crystal's structure and ground state.", "The gap in r²SCAN is typically 20 to 30% too narrow, by our tests."], "caution": "Some of these results are doubtful; see the notes after them.", "values": {"host_band_gap_eV": 6.32, "stable_charges": [2, 1, 0, -1, -3, -5], "further_charges_may_be_stable": true, "transition_levels": [{"charges": "+2/+1", "above_valence_band_eV": 1.76, "below_conduction_band_eV": 4.55}, {"charges": "+1/0", "above_valence_band_eV": 3.33, "below_conduction_band_eV": 2.99}, {"charges": "0/-1", "above_valence_band_eV": 3.5, "below_conduction_band_eV": 2.81}, {"charges": "-1/-3", "above_valence_band_eV": 4.27, "below_conduction_band_eV": 2.05}, {"charges": "-3/-5", "above_valence_band_eV": 5.53, "below_conduction_band_eV": 0.78}]}, "structure": {"cell": {"a": 6.698, "b": 8.944, "c": 7.066, "beta": 113.42}, "sites": [["Ca", "4e", 0, 0.3322, 0.25], ["Mg", "4a", 0, 0, 0], ["As", "4e", 0, 0.6787, 0.25], ["O", "8f", 0.1133, 0.2152, 0.6203], ["O", "8f", 0.179, 0.438, 0.9231], ["F", "4e", 0, 0.0818, 0.25]], "relaxed_in": "r²SCAN", "starting_structure": "a calculated one from the Materials Project"}, "ground_state": {"method": "r²SCAN", "program": "our DFT code", "energy_above_hull_meV_per_atom": 0, "magnetic_order": "none"}, "notes_on_the_results": {"notes": ["VASP then ran HSE06 on nine of the defect's structures and on the perfect cell, with the atoms held. Those are the states that were stable in r²SCAN or might become so, and the hybrid hasn't tested any other charge. The valence-band top is the perfect cell's highest level, moved by r²SCAN's step from its k-point to the true top, and the gap of 6.3 eV is HSE06's by our DFT code.", "As the Fermi level rises through the gap, the defect's charge goes from +2 to +1, then 0, then −1, then −3, then −5. (+2/+1) lies 1.76 eV above the valence-band top and 4.55 eV below the conduction-band bottom. (+1/0) lies 3.33 eV above the valence-band top and 2.99 eV below the conduction-band bottom. (0/−1) lies 3.50 eV above the valence-band top and 2.81 eV below the conduction-band bottom. (−1/−3) lies 4.27 eV above the valence-band top and 2.05 eV below the conduction-band bottom. It takes more than one electron at once (negative U), and there the charge −2 lies 0.11 eV higher. (−3/−5) lies 5.53 eV above the valence-band top and 0.78 eV below the conduction-band bottom. It takes more than one electron at once, but there the charge −4 lies 0.00 eV higher, so near that a negative U isn't shown.", "Counting from the valence-band top, the study from r²SCAN's energies, in the same gap, has (+3/+2) at 0.45 eV; (+2/+1) at 2.17 eV; (+1/0) at 3.00 eV; (0/−1) at 3.59 eV; (−1/−2) at 4.04 eV; (−2/−3) at 4.29 eV; (−3/−4) at 5.19 eV; (−4/−5) at 5.64 eV.", "At a charge of −5, one Ca atom nearby moves 1.0 Å towards the site, and then has 3 O at 2.11 to 2.47 Å and 1 F at 2.46 Å, while one other Ca atom moves 1.0 Å towards the site. At a charge of −3, one Ca atom nearby moves 1.0 Å towards the site, and then has 4 O at 2.11 to 2.55 Å and 1 F at 2.45 Å, while one other Ca atom moves 1.0 Å towards the site, and two O have formed a bond of 1.48 Å. At a charge of −1, one O atom nearby moves 1.6 Å, into the empty site, and then has 2 O at 1.44 Å. At a charge of 0, with one unpaired electron and 71% of the atoms' spin on one O, one O atom nearby moves 1.7 Å, into the empty site, and then has 2 O at 1.40 to 1.43 Å. At a charge of +1, one O atom nearby moves 1.5 Å, into the empty site, and then has 2 O at 1.42 to 1.44 Å, while one other O atom moves 1.4 Å towards the site, and 4 atoms have between them formed 3 O–O bonds of 1.42 to 1.44 Å.", "At a charge of +3, HSE06 leaves a force of 1.3 eV/Å, net of any in the perfect cell, on an atom of a localised state that misses being stable by 0.03 eV, so that state might gain up to some tenths of an eV by relaxing.", "At a charge of −3 or above, the vacancy's holes can bond the anions around it in many ways. So further starting structures brought those anions together, or moved one towards the empty site. The most promising new structures, if any, were also relaxed in r²SCAN, and count where it finds them clearly lower. A still lower one isn't ruled out. At a charge of −5 the correction for the cell's size is 6.2 eV. It takes the charge as a point, and hasn't been tested here at so high a charge, so what rests on that state is less sure than usual.", "The charge 0 is stable by only 0.08 eV, which is within this method's error, so it may not be stable at all. In the study in r²SCAN, the last electron at a charge of −5 is bound hardly more deeply, if at all, than one that traps itself in the perfect crystal, which gains 0.97 eV with its self-interaction avoided. So it may belong or pass to the host, and that charge may not be stable. HSE06 often makes so wide a gap too narrow, by a few tenths of an eV or, in the widest, by over 2 eV, so levels may lie further from one edge or both than is given, and one just inside the true gap may be missed.", "The remaining notes are on the crystal's structure and ground state.", "The crystal's relaxation began in space group Cc with 16 atoms in the primitive cell, and ended within 0.03 Å of the higher symmetry of space group C2/c."], "on_the_method": {"known_error": "This sort of defect wasn't checked systematically, but donors' levels deeper than 0.1 eV were 0.3 eV from measured ones on average, and anion vacancies' 0.5 eV."}}, "run_times": {"this_property": ["Our DFT code, r²SCAN single point (16 atoms, 48 k-points): 9 s on 4 vCPUs (AMD EPYC).", "Our DFT code, HSE06 single point (16 atoms, 30 k-points): 26 s on 16 vCPUs (AMD EPYC).", "Our DFT code, r²SCAN single point with band energies (16 atoms, 120 k-points, bands at 4 k-points): 17 s on 4 vCPUs (AMD EPYC).", "Our DFT code, r²SCAN DFPT Γ-point phonons, permittivity and Born charges with their ground state (16 atoms, 48 k-points, further k-points of its own for the field's response): 34 s on 16 vCPUs (AMD EPYC).", "pydefect, finite-size charge corrections, 82 runs: 2 to 3 s each on 4 vCPUs (AMD EPYC), summing to 3.6 min.", "Its runs, timed or not, include those on the perfect crystal, and the semilocal search for the defect's structures."]}}